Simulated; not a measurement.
{"fragment": "SiBr4", "formula": "SiBr4", "face": "tetragonal MoSi₂(112)", "about": "Part of a network of reactions for the thermal atomic layer deposition of MoSi2 on itself. The slab was cut from the crystal at rev-vdW-DF2's lattice (a = 3.215, c = 7.867 Å), and is 8.3 Å thick, with its lowest 57% of atoms held and Si outermost. In rev-vdW-DF2 it had the lowest surface energy of 19 endings of 9 low-index faces that aren't polar, each in its smallest cell, at chemical potentials midway between those of the film's equilibria with its two neighbouring solids. In rev-vdW-DF2's tests of this slab with Cl, CO and an adatom, a finer k-mesh than the energies' moved an energy of adsorption by up to 0.02 eV (1.8%), a wider cell (where the site was the same) by 0.03 eV (2.3%), and more held layers by 0.09 eV (7.4%), where the percentages are of those energies' mean size. Its outer atoms shift off their symmetric places, in patterns that lie within 0.02 eV a cell of one another. The film is taken to be this form of the crystal, though it may grow in another, or be amorphous.", "method": "Plane-wave PAW DFT. rev-vdW-DF2 made the structures and vibrations, from starts that learned potentials proposed, and r²SCAN+rVV10, optB88-vdW and RPBE are single points on those structures. optB88-vdW is close kin to rev-vdW-DF2, so their agreement shows little, and RPBE has no dispersion, so it binds large fragments too weakly. A star marks what is adsorbed. Each fragment is alone in its cell on a clean face, where a film that grows is crowded and rough. Energies are electronic, with no zero-point energy unless they say so. The slab is Mo24Si60, with its lowest 48 atoms held, in a cell of 1.24 nm² by 27.5 Å, with a dipole correction. Its k-mesh is 2×2 shifted for structures and 3×3 for energies, which are extrapolated from a Gaussian smearing of 0.2 eV. Each energy had a search for lower electronic states. rev-vdW-DF2's also tested for a magnet, and the other methods have spin only where it found one. Free molecules and solids were relaxed in rev-vdW-DF2 too, in cells and meshes of their own, and each method has one cutoff for them and the slab. Atoms count as bonded within 1.22 times the sum of their covalent radii plus 0.1 Å, and hollows of different stacking aren't told apart. Wavenumbers are with the slab held still, so by the reduced mass the stretch of a bond to one of its atoms is too low, by up to about half where that atom is much the lighter.", "search": "The learned potential PET-MAD relaxed 112 starts, which were made by bringing the free molecule down onto the face, so a form that lies behind a barrier isn't among them. It then tried 96 changes to the lowest. Another learned potential relaxed 144 more starts. DFT relaxed 5 of the proposed structures.", "known_errors": ["Against 9 binding energies of H, O and small molecules on Ru, Rh and Ir, derived from measurements, the mean absolute error was 0.33 eV (29% of the mean size) in rev-vdW-DF2, 0.49 (43%) in r²SCAN+rVV10, 0.33 (29%) in optB88-vdW and 0.29 (25%) in RPBE. In rev-vdW-DF2, all of them were too strong. RPBE's error is mostly that of NH₃ and two alkanes, which it binds too weakly or not at all. In rev-vdW-DF2, 7 differences between them of over 0.2 eV (0.61 on average) were 25% off, and 100% had the right sign. So rev-vdW-DF2 missed our pass mark (0.2 eV and 25%, with differences under 50% off and 85% right in sign). Trends between faces are barely tested. No measured case had a halogen, a precursor or a large ligand, or was on Mo or a compound.", "A random 75 early fragments were searched again, about three times as hard and from another seed. In rev-vdW-DF2 that found a state over 0.1 eV lower (3% of a mean formation energy) in 6 of them, by at most 0.8 eV. The larger ones among them had had about 50 to 65 starts on PET-MAD, where later ones have 112."], "adsorption_energy_eV": {"reaction": "SiBr4(g) → SiBr4*", "rev-vdW-DF2": -0.54, "r²SCAN+rVV10": -0.56, "optB88-vdW": -0.65, "RPBE": 0.26, "range": "0.91 eV, 181% of their mean size (0.11 eV without RPBE)", "signs": "differ, but only by RPBE's"}, "formation_energy_eV": {"reaction": "4 HBr(g) + SiH4(g) → SiBr4* + 4 H2(g)", "rev-vdW-DF2": -3.53, "r²SCAN+rVV10": -3.69, "optB88-vdW": -3.74, "RPBE": -2.37, "range": "1.37 eV, 41% of their mean size (0.21 eV without RPBE)", "signs": "agree"}, "desorption": {"about": "Whole, by detailed balance with an ideal gas, assuming that every collision sticks with no barrier, on 15 sites a nm². It may react sooner. The adsorbate's atoms vibrate harmonically on a rigid slab, with imaginary modes and those under 50 cm⁻¹ raised to that, which understates the entropy of what is loosely bound.", "°C": [200, 300, 400], "rev-vdW-DF2_zero_point_change_on_adsorbing_eV": 0.02, "free_energy_of_adsorption_at_10_Pa_eV": {"rev-vdW-DF2": [0.74, 0.99, 1.24], "r²SCAN+rVV10": [0.72, 0.97, 1.22], "optB88-vdW": [0.63, 0.88, 1.12]}, "log10_rate_constant_per_s": {"rev-vdW-DF2": [11.5, 12.3, 12.8], "r²SCAN+rVV10": [11.3, 12.1, 12.7], "optB88-vdW": [10.3, 11.3, 12.0], "range": [1.2, 1.0, 0.8]}, "unbound_at_this_structure_or_too_weakly_bound_for_a_rate_in": ["RPBE"]}, "in_rev-vdW-DF2": {"bonded": "no bond to the slab", "bonds_to_the_slab_Å": "none, and the nearest contact is 3.33 Å", "own_bonds_Å": {"Br1–Si2": 2.21, "Si2–Br3": 2.21, "Si2–Br4": 2.22, "Si2–Br5": 2.23}, "bader_charge_e": -0.02, "bader_charges_e": {"Br1": -0.63, "Si2": 2.47, "Br3": -0.62, "Br4": -0.63, "Br5": -0.61}, "work_function_eV": {"clean": 4.58, "with_it": 4.37}, "largest_move_of_a_slab_atom_Å": 0.05, "wavenumbers_cm-1": "6 10 11 22 28 32 82 83 124 125 126 224 443 457 470", "structure_Å": "Br1 0.00 0.00 2.94; Si2 1.96 -0.56 3.80; Br3 1.80 -0.70 6.00; Br4 2.66 -2.50 2.98; Br5 3.45 1.01 3.27"}, "run_times": ["a search for a fragment's poses with the learned potential PET-MAD (89 atoms): 524 s on 16 vCPUs (AMD EPYC).", "relaxations with a learned potential, and not DFT (89 atoms): 5 s on one shared H100.", "rev-vdW-DF2 relaxation of a slab, 6 runs (84 to 89 atoms): 23 to 235 s each on 16 vCPUs (AMD EPYC).", "rev-vdW-DF2 single point on a slab, with a search for lower electronic states, 3 runs (84 to 89 atoms): 18 to 300 s each on 16 vCPUs (AMD EPYC).", "r²SCAN+rVV10 single point on a slab, with a search for lower electronic states, 2 runs (84 to 89 atoms): 122 to 123 s each on 16 vCPUs (AMD EPYC).", "optB88-vdW single point on a slab, with a search for lower electronic states, 2 runs (84 to 89 atoms): 34 to 53 s each on 16 vCPUs (AMD EPYC).", "RPBE single point on a slab, with a search for lower electronic states, 2 runs (84 to 89 atoms): 23 to 37 s each on 16 vCPUs (AMD EPYC).", "rev-vdW-DF2 force constants of an adsorbate by finite differences in the DFT code (89 atoms): 352 s on 16 vCPUs (AMD EPYC)."]}